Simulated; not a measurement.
{"formula": "LaMn7O12", "space_group": "C2/m", "property": "Bader charges", "method": {"name": "r²SCAN+U (U = 1.7 eV on Mn), with Bader's analysis of the density", "program": "our DFT code", "known_error": "In our tests on over 100 crystals, our DFT code's and VASP's mean charges of an element differed by 0.01 e in the median, and by about 0.3 e at most, in perchlorates, where our DFT code's match a calculation with all the electrons."}, "notes": ["Sites are numbered by element in the order of the structure's list, and are given only where an element's atoms differ by 0.05 e or more.", "A Bader charge is not an oxidation state: in a salt it's usually smaller, and in an alloy it also counts how the atoms share the space.", "Our own script averages the atoms' charges, and gives any maximum of the density on a bond between two like atoms of a non-metal or metalloid to those atoms.", "Electrons between the atoms, as in an electride, count as an atom's unless the density has a maximum there.", "The remaining notes are on the crystal's structure and ground state.", "r²SCAN+U can choose the wrong magnetic order, or give one to a crystal that really has none."], "caution": "The crystal's structure or ground state is in some doubt; see the notes after the results.", "structure": {"cell": {"a": 10.565, "b": 7.473, "c": 7.477, "beta": 134.61}, "sites": [["La", "2a", 0, 0, 0], ["Mn", "2b", 0, 0.5, 0], ["Mn", "2c", 0, 0, 0.5], ["Mn", "2d", 0, 0.5, 0.5], ["Mn", "4e", 0.25, 0.25, 0], ["Mn", "4f", 0.25, 0.25, 0.5], ["O", "4i", 0.1726, 0, 0.8651], ["O", "4i", 0.1776, 0, 0.4879], ["O", "8j", 0.0081, 0.3096, 0.8327], ["O", "8j", 0.1905, 0.3242, 0.6874]], "relaxed_in": "r²SCAN+U (U = 1.7 eV on Mn)", "starting_structure": "a calculated one from the Materials Project"}, "values": {"mean_charges_e": {"La": 2.16, "Mn": 1.81, "O": -1.23}, "charges_of_unlike_sites_e": {"Mn1": 1.79, "Mn2": 1.79, "Mn3": 1.79, "Mn4": 1.84, "Mn5": 1.8}, "mean_basin_volumes_Å3": {"La": 16.2, "Mn": 8.2, "O": 11.4}}, "ground_state": {"method": "r²SCAN+U", "program": "our DFT code", "energy_above_hull_meV_per_atom": 7, "magnetic_order": "ferromagnetic", "kind_of_order_is_decided_in_this_method": false}, "notes_on_the_results": {"notes": ["The remaining notes are on the crystal's structure and ground state.", "The crystal comes out as a metal with its U, which suits insulators: a U favours moments, and an order of charges or orbitals that would open a gap can be missed."]}, "run_times": {"this_property": ["Our DFT code, r²SCAN+U single point with Bader charges (20 atoms, 448 k-points, spin-polarised): 1.8 min on 16 vCPUs (Intel Xeon)."]}}